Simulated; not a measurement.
{"formula": "Ti8Si2Sb", "space_group": "C2/m", "property": "electric field gradients and quadrupole couplings", "method": {"name": "r²SCAN", "program": "dft", "known_error": "In our tests on 74 crystals, none a known magnet or with a U, 83 quadrupole couplings lay typically 10% from the measured ones, but small ones can be far off, and in four salts with nearly degenerate d orbitals Fe's Mössbauer splittings were mostly 1.6 to 3 times too large."}, "notes": ["The gradients are for atoms at rest. Vzz is the tensor's principal value of largest size. A coupling is the size of eQVzz/h, for the isotope's tabulated quadrupole moment Q (Stone, IAEA, INDC(NDS)-0833, 2021). A site's number counts its element's sites in the structure's order.", "Spin–orbit coupling is left out, which can move the gradients at and beside Sb. In our tests it moved some heavy elements' by next to nothing, and Bi's in Bi₂Se₃ by over half.", "The gradients are those of the magnetic state, whose order, uneven filling of the orbitals or slight distortion can give a site a gradient or an asymmetry that the structure's symmetry forbids. Where it makes a site's atoms differ, the largest is given. An NQR line leaves out the hyperfine field of that order, which would split it.", "The remaining notes are on the crystal's structure and ground state.", "r²SCAN can give a metal moments that are too large, or that the real one lacks, and can choose the wrong order."], "caution": "Some of these results are doubtful; see the notes after them.", "structure": {"cell": {"a": 14.717, "b": 4.039, "c": 6.981, "beta": 117.69}, "sites": [["Ti", "4i", 0.0895, 0, 0.4611], ["Ti", "4i", 0.1779, 0, 0.9097], ["Ti", "4i", 0.321, 0, 0.722], ["Ti", "4i", 0.4604, 0, 0.2487], ["Si", "4i", 0.3019, 0, 0.3286], ["Sb", "2a", 0, 0, 0]], "relaxed_in": "r²SCAN", "starting_structure": "a calculated one from the Alexandria database"}, "values": {"sites": {"Ti1": {"Vzz_1e21_V_per_m2": -0.65, "asymmetry": 0.22, "isotope": "49Ti", "quadrupole_coupling_size_MHz": 3.88, "highest_NQR_line_MHz": 0.827}, "Ti2": {"Vzz_1e21_V_per_m2": -2.74, "asymmetry": 0.69, "isotope": "49Ti", "quadrupole_coupling_size_MHz": 16.4, "highest_NQR_line_MHz": 3.33}, "Ti3": {"Vzz_1e21_V_per_m2": -5.78, "asymmetry": 0.14, "isotope": "49Ti", "quadrupole_coupling_size_MHz": 34.5, "highest_NQR_line_MHz": 7.39}, "Ti4": {"Vzz_1e21_V_per_m2": -1.93, "asymmetry": 0.43, "isotope": "49Ti", "quadrupole_coupling_size_MHz": 11.5, "highest_NQR_line_MHz": 2.43}, "Si": {"Vzz_1e21_V_per_m2": 1.5, "asymmetry": 0.76}, "Sb": {"Vzz_1e21_V_per_m2": 8.3, "asymmetry": 0.8, "Vzz_axis": "at 62° to its shortest bond (to Ti)", "isotope": "121Sb", "quadrupole_coupling_size_MHz": 109, "highest_NQR_line_MHz": 29.8}}}, "ground_state": {"method": "r²SCAN", "program": "dft", "energy_above_hull_meV_per_atom": 81, "magnetic_order": "antiferromagnetic", "kind_of_order_is_decided_in_this_method": false}, "notes_on_the_results": {"notes": ["By Löwdin's projections, Sb's p orbital along the axis of Vzz holds 1.28 electrons, and the two across it 1.33 each on average. These counts move charge from anions to cations, so they compare only between sites with like neighbours, and to about 0.03 electron. In our tests an imbalance of under 0.2 electron followed the gradient poorly.", "At Ti1, Ti2, Ti3, Ti4 and Si, a coarser mesh of k-points may change the gradient by up to a quarter, or by 0.04 × 10²¹ V/m² where it is small.", "The remaining notes are on the crystal's structure and ground state.", "The magnetic order is undecided, since the lowest states are too close to rank with confidence."]}, "run_times": {"this_property": ["r²SCAN single point with electric field gradients, 2 runs (22 atoms, spin-polarised): 36 s (240 k-points) and 2.6 min (540 k-points) on 16 vCPUs.", "r²SCAN single point (22 atoms, 240 k-points, spin-polarised): 2.0 min on 16 vCPUs (Intel Xeon).", "Together these used 83 vCPU-minutes."]}}